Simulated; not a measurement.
{"formula": "C16H11F3O", "space_group": "P-1", "property": "electric field gradients and quadrupole couplings", "method": {"name": "r²SCAN+rVV10", "program": "dft", "known_error": "In our tests on 74 crystals, 83 quadrupole couplings of various elements lay typically 10% from the measured ones, and within 25% four times in five, though small ones can be far off."}, "notes": ["The gradients are for atoms at rest. Vzz is the tensor's principal value of largest size. A coupling is the size of eQVzz/h, for the isotope's tabulated quadrupole moment Q (Stone, IAEA, INDC(NDS)-0833, 2021). A site's number counts its element's sites in the structure's order.", "Our tests had no ²H. Where water or a CH₃, NH₃ or NH₄ group turns, a measured coupling is an average, and can be far smaller.", "The remaining notes are on the crystal's structure and ground state.", "In a crystal of molecules, the gap in r²SCAN+rVV10 was typically 35 to 45% narrower than by G₀W₀ in our tests."], "caution": "Some of these results are doubtful; see the notes after them.", "values": {"sites": {"C1": {"Vzz_1e21_V_per_m2": 3.42, "asymmetry": 0.07}, "C2": {"Vzz_1e21_V_per_m2": 2.64, "asymmetry": 0.24}, "C3": {"Vzz_1e21_V_per_m2": 4.25, "asymmetry": 0.82}, "C4": {"Vzz_1e21_V_per_m2": 4.2, "asymmetry": 0.58}, "C5": {"Vzz_1e21_V_per_m2": 4.52, "asymmetry": 0.19}, "C6": {"Vzz_1e21_V_per_m2": 2.31, "asymmetry": 0.37}, "C7": {"Vzz_1e21_V_per_m2": 3.52, "asymmetry": 0.24}, "C8": {"Vzz_1e21_V_per_m2": 0.65, "asymmetry": 0.71}, "C9": {"Vzz_1e21_V_per_m2": 2.09, "asymmetry": 0.27}, "C10": {"Vzz_1e21_V_per_m2": 4.07, "asymmetry": 0.86}, "C11": {"Vzz_1e21_V_per_m2": 4.11, "asymmetry": 0.4}, "C12": {"Vzz_1e21_V_per_m2": 2.36, "asymmetry": 0.45}, "C13": {"Vzz_1e21_V_per_m2": 3.36, "asymmetry": 0.1}, "C14": {"Vzz_1e21_V_per_m2": 2.65, "asymmetry": 0.16}, "C15": {"Vzz_1e21_V_per_m2": 2.44, "asymmetry": 0.11}, "C16": {"Vzz_1e21_V_per_m2": 2.34, "asymmetry": 0.31}, "H1": {"Vzz_1e21_V_per_m2": 2.8, "asymmetry": 0.04, "isotope": "2H", "quadrupole_coupling_size_MHz": 0.194, "highest_NQR_line_MHz": 0.147}, "H2": {"Vzz_1e21_V_per_m2": 2.87, "asymmetry": 0.07, "isotope": "2H", "quadrupole_coupling_size_MHz": 0.198, "highest_NQR_line_MHz": 0.152}, "H3": {"Vzz_1e21_V_per_m2": 2.88, "asymmetry": 0.03, "isotope": "2H", "quadrupole_coupling_size_MHz": 0.199, "highest_NQR_line_MHz": 0.151}, "H4": {"Vzz_1e21_V_per_m2": 2.67, "asymmetry": 0.03, "isotope": "2H", "quadrupole_coupling_size_MHz": 0.184, "highest_NQR_line_MHz": 0.14}, "H5": {"Vzz_1e21_V_per_m2": 2.88, "asymmetry": 0.09, "isotope": "2H", "quadrupole_coupling_size_MHz": 0.199, "highest_NQR_line_MHz": 0.154}, "H6": {"Vzz_1e21_V_per_m2": 2.8, "asymmetry": 0.03, "isotope": "2H", "quadrupole_coupling_size_MHz": 0.193, "highest_NQR_line_MHz": 0.146}, "H7": {"Vzz_1e21_V_per_m2": 2.68, "asymmetry": 0.08, "isotope": "2H", "quadrupole_coupling_size_MHz": 0.185, "highest_NQR_line_MHz": 0.143}, "H8": {"Vzz_1e21_V_per_m2": 2.78, "asymmetry": 0.02, "isotope": "2H", "quadrupole_coupling_size_MHz": 0.192, "highest_NQR_line_MHz": 0.145}, "H9": {"Vzz_1e21_V_per_m2": 2.88, "asymmetry": 0.07, "isotope": "2H", "quadrupole_coupling_size_MHz": 0.199, "highest_NQR_line_MHz": 0.152}, "H10": {"Vzz_1e21_V_per_m2": 2.9, "asymmetry": 0.07, "isotope": "2H", "quadrupole_coupling_size_MHz": 0.2, "highest_NQR_line_MHz": 0.154}, "H11": {"Vzz_1e21_V_per_m2": 2.93, "asymmetry": 0.1, "isotope": "2H", "quadrupole_coupling_size_MHz": 0.202, "highest_NQR_line_MHz": 0.157}, "O": {"Vzz_1e21_V_per_m2": -16.7, "asymmetry": 0.08, "Vzz_axis": "at 90° to its shortest bond (to C)", "isotope": "17O", "quadrupole_coupling_size_MHz": 10.3, "highest_NQR_line_MHz": 3.1}, "F1": {"Vzz_1e21_V_per_m2": 28.5, "asymmetry": 0.16}, "F2": {"Vzz_1e21_V_per_m2": 28.0, "asymmetry": 0.13}, "F3": {"Vzz_1e21_V_per_m2": 28.2, "asymmetry": 0.15}}}, "structure": {"cell": {"a": 5.242, "b": 7.552, "c": 15.141, "alpha": 94.18, "beta": 96.42, "gamma": 90.24}, "sites": [["C", "2i", -0.0114, 0.1195, 0.1915], ["C", "2i", -0.0044, 0.155, 0.1034], ["C", "2i", 0.0749, 0.5978, 0.359], ["C", "2i", 0.1078, 0.6417, 0.2735], ["C", "2i", 0.1595, 0.1467, 0.3517], ["C", "2i", 0.1837, 0.1813, 0.2574], ["C", "2i", 0.1968, 0.2544, 0.0777], ["C", "2i", 0.2027, 0.2977, 0.9831], ["C", "2i", 0.244, 0.6537, 0.4316], ["C", "2i", 0.3226, 0.7415, 0.2618], ["C", "2i", 0.3521, 0.1831, 0.5072], ["C", "2i", 0.3647, 0.2103, 0.4208], ["C", "2i", 0.3885, 0.2775, 0.2314], ["C", "2i", 0.3932, 0.3139, 0.1432], ["C", "2i", 0.459, 0.7561, 0.4193], ["C", "2i", 0.4969, 0.7994, 0.3331], ["H", "2i", 0.0302, 0.2507, 0.941], ["H", "2i", 0.1585, 0.8931, 0.9467], ["H", "2i", 0.1704, 0.9552, 0.7891], ["H", "2i", 0.1887, 0.1092, 0.5246], ["H", "2i", 0.2077, 0.6155, 0.4966], ["H", "2i", 0.2195, 0.4412, 0.9788], ["H", "2i", 0.3388, 0.1198, 0.6772], ["H", "2i", 0.3685, 0.2385, 0.9547], ["H", "2i", 0.448, 0.6091, 0.8749], ["H", "2i", 0.4543, 0.6734, 0.7206], ["H", "2i", 0.4709, 0.7226, 0.5991], ["O", "2i", 0.0324, 0.9309, 0.6294], ["F", "2i", 0.0615, 0.4142, 0.7952], ["F", "2i", 0.1275, 0.5061, 0.6315], ["F", "2i", 0.3574, 0.7795, 0.1788]], "relaxed_in": "r²SCAN+rVV10", "starting_structure": "a measured one from the Crystallography Open Database"}, "ground_state": {"method": "r²SCAN+rVV10", "program": "dft", "energy_above_hull_meV_per_atom": 254, "magnetic_order": "none"}, "notes_on_the_results": {"notes": ["By Löwdin's projections, O's p orbital along the axis of Vzz holds 1.85 electrons, and the two across it 1.46 each on average. These counts move charge from anions to cations, so they compare only between sites with like neighbours, and to about 0.03 electron. In our tests such counts followed large changes of a gradient, but not always those of about 10%.", "Where the asymmetry is near 1, Vzz's sign and axis say little.", "The remaining notes are on the crystal's structure and ground state.", "Its volume ends 9% smaller than in the measured structure from which it began. The calculation leaves out thermal and zero-point expansion."]}, "run_times": {"this_property": ["r²SCAN+rVV10 single point with electric field gradients (62 atoms, 72 k-points): 36 s on 16 vCPUs (Intel Xeon).", "r²SCAN+rVV10 single point (62 atoms, 72 k-points): 65 s on 16 vCPUs (Intel Xeon).", "Together these used 27 vCPU-minutes."]}}